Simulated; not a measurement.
{"formula": "AuGeAs", "space_group": "C2", "property": "electronic permittivity and Born charges", "method": {"name": "HSE06 perturbation theory, with the ions held, on the structure from r²SCAN", "program": "dft", "known_error": "In our tests of HSE06 on 19 crystals without moments, the electronic permittivity was typically 2% from the measured one, and at worst 35% too low."}, "notes": ["The structure's stability wasn't tested in HSE06.", "The values leave out spin–orbit coupling."], "caution": "Some of these results are doubtful; see the notes after them.", "values": {"electronic_permittivity": null, "refractive_index": null, "principal_refractive_indices": null, "birefringence": null, "reflectance_below_the_gap": null, "electronic_polarisability_Å3_per_formula_unit": null, "electronic_permittivity_tensor": null, "born_charges_e": null}, "structure": {"cell": {"a": 7.51, "b": 6.267, "c": 6.338, "beta": 118.85}, "sites": [["Au", "4c", 0.2486, 0, 0.2468], ["Ge", "4c", 0.1858, 0.3693, 0.0791], ["As", "4c", 0.1853, 0.1255, 0.5851]], "relaxed_in": "r²SCAN", "starting_structure": "a calculated one from the Materials Project"}, "ground_state": {"method": "r²SCAN", "program": "dft", "energy_above_hull_meV_per_atom": 36, "magnetic_order": "none"}, "notes_on_the_results": {"notes": ["The numbers that follow are only as calculated, and are too unsure to count as results. The response to a field didn't converge with the k-points of our usual mesh, and no finer one was run.", "Electronic permittivity ε∞, with the ions held: 22.94 along b, and from 11.57 to 22.83 in the plane of a and c, with a mean of 19.11. Well below the gap and above the vibrations, the mean gives a refractive index of 4.372, and the birefringence is 1.389.", "Born charges in e, as means over directions: Au −1.24 (principal values −1.94, −1.16 and −0.62), Ge +1.62 (principal values +0.84, +1.30 and +2.73), As −0.38 (principal values −1.88, +0.27 and +0.47).", "Where the gap without exact exchange is narrow or closed, as it is here, HSE06's electronic permittivity can be far off.", "The remaining notes are on the crystal's structure and ground state.", "The crystal lies 36 meV per atom above another structure of this formula, one from our own calculations in space group Cc.", "In r²SCAN, a gap as narrow as this crystal's is often half the real one, or less."]}, "run_times": {"this_property": ["HSE06 single point (6 atoms, 60 k-points): 20 s on 16 vCPUs (AMD EPYC).", "HSE06 DFPT permittivity and Born charges with their ground state (6 atoms, 60 k-points): 15 min on 16 vCPUs (AMD EPYC).", "Together these used 4.0 vCPU-hours."]}}